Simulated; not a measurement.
{"formula": "Mo2C", "space_group": "Pbcn", "property": "dilute substitutional solute", "of": {"solute": "Sn"}, "method": {"name": "r²SCAN supercell, relaxed in a fixed cell and corrected for its strain", "program": "dft", "known_error": "In pure non-magnetic metals, plain r²SCAN missed 22 measured heats of solution by 0.13 eV on average and up to 0.5, 32 changes of volume by 0.6 Å³ and up to 3.8, with transition metals' the worst, and 18 bindings with a vacancy by 0.07 eV and up to 0.2, and all three heats at saturation were 0.3 to 0.7 eV too high; no compound was checked."}, "notes": ["One atom of Sn took the place of one of Mo or C in a supercell of 48 atoms that repeats every 9.3 Å, and the atoms were relaxed in the fixed cell. Each of two unlike sites was calculated.", "No site between the atoms was calculated. Each relaxation kept its starting symmetry, so a lower form with less would have been missed. Zero-point motion and the entropy of vibrations are left out."], "structure": {"cell": {"a": 4.721, "b": 6.053, "c": 5.211}, "sites": [["Mo", "8d", 0.2456, 0.1223, 0.0797], ["C", "4c", 0, 0.3778, 0.25]], "relaxed_in": "r²SCAN", "starting_structure": "a calculated one from the Materials Project"}, "values": {"replaces": "Mo", "heat_of_solution_from_its_element_eV": 3.09, "chemical_potential_of_the_replaced_atom_for_that_heat_from_its_element_eV": -0.08, "heat_of_solution_at_saturation_eV": 3.09, "change_of_volume_Å3_per_solute_atom": 4.7}, "ground_state": {"method": "r²SCAN", "program": "dft", "energy_above_hull_meV_per_atom": 0, "magnetic_order": "none"}, "notes_on_the_results": {"notes": ["Its heat of solution on Mo is 3.09 eV, counted from grey Sn (space group Fd-3m). That is for the growth of the host that favours the solute most, with a chemical potential, counted from the element at 0 K, of −0.08 eV for Mo, in equilibrium with solid MoC from the Materials Project. It would be 6.81 eV on C, in the growth that favours each. So those differences aren't site preferences. In a growth in which the host is poorest in Mo, the Sn prefers the site of Mo to that of C by 3.88 eV. In a growth in which the host is poorest in C, the Sn prefers the site of Mo to that of C by 3.64 eV. None of the compounds of Sn that were calculated would form first in that growth, so the heat at saturation is the same. The higher that is, the less dissolves. r²SCAN puts grey tin about 0.1 eV too low beside the metal, which raises a heat that is counted from it.", "Relaxing moves the nearest atoms: 3 C by 0.14 Å outwards on average. By the cell's stress and the host's bulk modulus, each atom of Sn would swell the crystal by 4.7 Å³, or 37% of a mean atom's volume. For the fixed cell's strain, 0.02 eV has been taken off its energy there. No moment was put on the solute."]}, "run_times": {"this_property": ["Choice of a supercell: 1 s on 16 vCPUs (Intel Xeon).", "r²SCAN single point (12 atoms, 1,024 k-points): 49 s on 4 vCPUs (Intel Xeon Platinum 8259CL).", "r²SCAN single point, 6 runs: from 7 s (12 atoms, 1,024 k-points) to 4.6 min (48 atoms, 256 k-points) on 16 vCPUs (AMD EPYC), summing to 9.6 min.", "r²SCAN relaxation in a fixed cell, 4 runs (48 atoms, 3×3×3 k-mesh): from 30 s (5 steps) to 70 s (9 steps) on 16 vCPUs (AMD EPYC), summing to 3.1 min.", "Together these used 3.4 vCPU-hours.", "Its runs, timed or not, include those on the perfect crystal, but not any shared ones behind its elements' energies and its competing phases."]}}